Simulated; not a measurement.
{"formula": "BaZn13", "space_group": "Fm-3c", "property": "surface energy and work function", "of": {"face": "(1 0 0)", "termination": "half a plane of Ba, with 2 Zn at 0.87 Å beneath it as cut"}, "method": {"name": "r²SCAN on a slab", "program": "dft", "known_error": "In our r²SCAN tests, work functions were 0.2 eV too low on average and up to 0.7 (37 faces of 16 crystals), and five elements' mean surface energies within 21% of measurement; compounds' are untested."}, "notes": ["The surface stress is rough: in our test on one face of a metal, it went from 0.8 to 1.9 N/m with the mesh and the thickness.", "The cut leaves half of one plane on each side, and a face that ends in a whole plane can have very different values.", "The slab is bare and stoichiometric. A learned potential (PET-OMat) chose its cut and starting positions, from which r²SCAN relaxed it. A reconstruction may have been missed, and no other thickness was tried."], "structure": {"cell": {"a": 12.192}, "sites": [["Ba", "8a", 0.25, 0.25, 0.25], ["Zn", "8b", 0, 0, 0], ["Zn", "96i", 0, 0.1194, 0.1786]], "relaxed_in": "r²SCAN", "starting_structure": "a calculated one from the Materials Project", "slab": {"atoms": 56, "thickness_A": 12.2, "surface_cell": {"a": 8.62, "b": 8.62, "gamma": 90.0}}}, "values": {"surface_energy_J_per_m2": 1.08, "work_function_eV": 3.03, "tensile_surface_stress_averaged_over_directions_N_per_m": 1.2, "outer_atoms_move_out_from_slab_middle_A": {"Ba": 0.02}}, "ground_state": {"method": "r²SCAN", "program": "dft", "energy_above_hull_meV_per_atom": 0, "magnetic_order": "none"}, "notes_on_the_results": {"notes": ["The cut breaks 32.3 Ba–Zn (3.55 Å) and 21.5 Zn–Zn (2.57 to 2.70 Å) bonds per nm², for the two new faces together.", "Another cut of this face gives 1.1 J/m², as the mean of its two sides."]}, "run_times": {"this_property": ["The learned potential PET-OMat, first guess at the structure, which DFT may not use (28 atoms): 12 s on 4 vCPUs (AMD EPYC).", "The learned potential PET-OMat, screening and relaxations of candidate slabs, 5 runs: from 67 s (at most 112 atoms, 1 face) to 3.0 min (at most 112 atoms, 6 faces) on 16 vCPUs (AMD EPYC), summing to 10 min.", "r²SCAN relaxation in a fixed cell, 6 runs (cell with vacuum): from 45 s (56 atoms, 25 k-points, 4 steps) to 4.3 min (112 atoms, 15 k-points, 4 steps) on 16 vCPUs (AMD EPYC), summing to 11 min.", "r²SCAN single point, 10 runs: from 56 s (56 atoms, 49 k-points, cell with vacuum) to 4.7 min (56 atoms, 280 k-points) on 16 vCPUs (AMD EPYC), summing to 21 min.", "Together these used 11 vCPU-hours.", "These runs were for 6 cuts of its faces together."]}}